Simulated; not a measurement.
{"formula": "Ba2Au4Zn3Bi", "space_group": "P-4m2", "property": "optical response and colour of a metal", "method": {"name": "r²SCAN", "program": "dft", "known_error": "In our tests on 21 metals, its reflectance near 633 nm missed the measured one by 4 percentage points in the median, but by 19 to 28 in copper, TiN and AuAl₂, and in an earlier test by 38 in VN."}, "notes": ["The spectrum is that of independent particles, without local fields or spin–orbit coupling. The free electrons' damping isn't calculated, but taken as 0.1 eV. The transitions between bands are smeared by 0.1 eV, and their lifetimes, which would smooth peaks and dips, are left out.", "A reflectance is a flat surface's at normal incidence, and the colour is that of its mirror reflection in daylight. They and ε are means over polarisations. The film is free-standing and has that mean ε, and the sunlight is AM1.5G. The sphere is far smaller than the wavelength, and a value for a range is a mean over photon energy. The dip is the lowest clear local minimum from 390 to 750 nm, and its place is only rough.", "r²SCAN puts the filled d bands of Au too high, so any transitions from them begin too low, in a true metal by some tenths of an eV.", "The lowest plasmon is taken as the first energy at which ε₁ rises through zero with an ε₂ under 2, or under 5 if that zero is sharp. The strongest peak of energy loss can lie far higher. Over 8 eV ε₁ often grazes zero, so the plasmon can be many eV wide, and another zero could have counted. Its energy hasn't been tested against measurement."], "values": {"unscreened_plasma_energy_of_free_electrons_eV": 3.57, "least_unscreened_plasma_energy_over_polarisations_eV": 2.46, "polarisation_of_plasmon_and_onset": "across c", "lowest_plasmon_eV": 10.22, "interband_onset_eV": null, "reflectance_percent": {"450 nm": 65, "550 nm": 64, "633 nm": 63, "650 nm": 64}, "permittivity_at_633_nm": {"ε1": -9.2, "ε2": 17}, "dip_in_reflectance": {"wavelength_nm": 500, "reflectance_percent": 61}, "interband_ε2": {"0.5 eV": 94, "0.75 eV": 53, "1 eV": 41, "1.25 eV": 34, "1.5 eV": 27, "2 eV": 16, "3 eV": 5.9, "5 eV": 6.1}, "plasmonic_quality_−ε1/ε2_at_633_nm": 0.56, "colour_CIELAB": {"L*": 84, "a*": 0, "b*": 0, "C*": 0}, "sunlight_absorbed_by_an_opaque_piece_percent": 34, "daylight_through_a_10_nm_film_percent": 28, "width_of_hyperbolic_range_eV": 0.0, "absorption_of_a_small_sphere_in_water_um2_per_um3": {"400 to 700 nm": 24, "700 to 1350 nm": 4.5}, "mean_interband_ε2_from_800_to_2500_nm": 45}, "structure": {"cell": {"a": 4.735, "c": 10.769}, "sites": [["Ba", "2g", 0, 0.5, 0.2381], ["Au", "1a", 0, 0, 0], ["Au", "1b", 0.5, 0.5, 0], ["Au", "2g", 0, 0.5, 0.6533], ["Zn", "1c", 0.5, 0.5, 0.5], ["Zn", "2g", 0, 0.5, 0.892], ["Bi", "1d", 0, 0, 0.5]], "relaxed_in": "r²SCAN", "starting_structure": "a calculated one from the Alexandria database"}, "ground_state": {"method": "r²SCAN", "program": "dft", "energy_above_hull_meV_per_atom": 100, "magnetic_order": "none"}, "notes_on_the_results": {"notes": ["The free electrons' plasma energy is 3.57 eV (4.0 across c and 2.5 along c). The plasmon is given for light polarised across c, where the crystal conducts best. That polarisation's ε₁ first rises through zero at 4.36 eV, but with an ε₂ of 4.3 that is too damped to count as a plasmon. With such a loss a zero counts only if its width is under a fifth of its energy, and this one's width is 1.87 eV. The lowest zero that is sharp, or has little loss, is the plasmon at 10.22 eV.", "Up to 8 eV, the mean ε₂ of the transitions between bands has a local peak of 6.4 at 5.2 eV. For light polarised across c, the ε₂ of the transitions between bands is already over 1 at 0.3 eV, the lowest energy that is looked at, so no onset is given. A clear window, in which it stays under 1 just above the plasmon, is looked for only where the plasmon lies under 5 eV.", "At 633 nm, by axis, ε is −12 + 17i across c and −3.9 + 16i along c. Depending on the polarisation, it reflects 68% across c and 55% along c, a contrast of 12 points by the unrounded values.", "Between 0.5 and 5 eV, a small sphere of it in water absorbs with its most prominent peak at 3.44 eV, where its cross-section for each volume is 71 μm² per μm³ and ε is −2.9 + 4.4i for the polarisation that absorbs most. The sphere's plasmon needs ε₁ near −3.5 and a small ε₂.", "From 3.48 eV to 4.10 eV, ε₁ is negative for one polarisation and positive for another, and that is the widest of several such stretches. But to count as hyperbolic it has to be larger in size than ε₂ in both, and no such range is 0.05 eV wide. Within that stretch it comes nearest at 3.82 eV, where ε is −1.4 + 4.4i across c and 1.9 + 6.2i along c."]}, "run_times": {"this_property": ["r²SCAN single point with independent-particle optics (10 atoms, 256 k-points, 128-point k-mesh for the optics, 154 bands, k·p interpolation between the k-points): 5.1 min on 4 vCPUs (Intel Xeon)."]}}